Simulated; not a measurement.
{"formula": "ZrTaFe", "space_group": "Imma", "property": "Bader charges", "method": {"name": "r²SCAN, with Bader's analysis of the density", "program": "our DFT code", "known_error": "In our tests on over 100 crystals, our DFT code's and VASP's mean charges of an element differed by 0.01 e in the median, and by about 0.3 e at most, in perchlorates, where our DFT code's match a calculation with all the electrons."}, "notes": ["A Bader charge is not an oxidation state: in a salt it's usually smaller, and in an alloy it also counts how the atoms share the space.", "Our own script averages the atoms' charges, and gives any maximum of the density on a bond between two like atoms of a non-metal or metalloid to those atoms.", "Electrons between the atoms, as in an electride, count as an atom's unless the density has a maximum there.", "The values leave out spin–orbit coupling.", "The remaining notes are on the crystal's structure and ground state.", "r²SCAN puts the magnetic metals Cr, Fe and Co too low in energy beside many of their compounds, so one that has been made can seem unstable, most of all where that element is among its competing phases.", "r²SCAN can give a metal moments that are too large, or that the real one lacks, and can choose the wrong order."], "structure": {"cell": {"a": 5.249, "b": 5.444, "c": 7.309}, "sites": [["Zr", "4e", 0, 0.25, 0.6203], ["Ta", "4a", 0, 0, 0], ["Fe", "4c", 0.25, 0.25, 0.25]], "relaxed_in": "r²SCAN", "starting_structure": "a calculated one from the Open Quantum Materials Database"}, "values": {"mean_charges_e": {"Zr": 1.28, "Ta": -0.33, "Fe": -0.95}, "mean_basin_volumes_Å3": {"Zr": 15.3, "Ta": 19.9, "Fe": 16.9}}, "ground_state": {"method": "r²SCAN", "program": "our DFT code", "energy_above_hull_meV_per_atom": 44, "magnetic_order": "antiferromagnetic"}, "run_times": {"this_property": ["Our DFT code, r²SCAN single point with Bader charges (12 atoms, 420 k-points, spin-polarised): 37 s on 16 vCPUs (AMD EPYC)."]}}